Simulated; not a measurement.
{"formula": "BiMnO4", "space_group": "Cmcm", "property": "magnetic ground state among collinear orders", "method": {"name": "r²SCAN+U (U = 1.7 eV on Mn)", "program": "dft", "known_error": "On oxides and halides with a U in our tests, it told rightly whether a magnet has a net moment or is an antiferromagnet in 158 of 184, missed measured ordered moments by 0.3 μB on average, and gave an order to 10 of 11 that really have none. Its competing phases and elements may have used any of our builds. Put on one zero, their energies agreed within 0.13 meV per atom in nine of ten, but about one magnetic run in fifty ended in another state."}, "notes": ["The moments are spins alone, and a site's is that within a sphere whose radius is about 0.4 of its atom's shortest bond.", "The values with spin–orbit coupling rest on a further run, with no atom moved and the spins started along c. All the others leave it out.", "In our tests on oxides, the gap in r²SCAN with a U missed measured ones by 0.5 eV on average, and was about as often too wide as too narrow.", "With spin–orbit coupling a gap in r²SCAN+U is usually too narrow, so it needn't be nearer the real one than the gap without."], "caution": "Some of these results are doubtful; see the notes after them.", "structure": {"cell": {"a": 7.206, "b": 6.623, "c": 7.297}, "sites": [["Bi", "4c", 0, 0.1078, 0.25], ["Mn", "4c", 0, 0.6433, 0.25], ["O", "8f", 0, 0.1823, 0.5758], ["O", "8g", 0.1885, 0.4975, 0.25]], "relaxed_in": "r²SCAN+U (U = 1.7 eV on Mn)", "starting_structure": "a calculated one from the Open Quantum Materials Database"}, "values": {"magnetic_order": "antiferromagnetic", "kind_of_order_is_decided_in_this_method": true, "net_moment_μB_per_formula_unit": 0.0, "site_moments_μB": {"Mn": [1.57, -1.57]}, "with_spin_orbit": {"sizes_of_spin_moments_μB": {"Mn": 1.56}}, "without_it_on_the_same_k_points": {"sizes_of_spin_moments_μB": {"Mn": 1.57}}, "list_of_orders": [{"order": "the ground state's order (spins opposed in all of the Mn–Mn pairs at 4.11 Å and none at 4.89 Å)", "energy_meV_per_magnetic_atom": -7.2}, {"order": "spins opposed in none of the Mn–Mn pairs at 4.11 Å and half at 4.89 Å", "energy_meV_per_magnetic_atom": -5.3}, {"order": "spins opposed in all of the Mn–Mn pairs at 4.11 Å and all at 4.89 Å", "energy_meV_per_magnetic_atom": -3.3}, {"order": "spins opposed in half of the Mn–Mn pairs at 4.11 Å and none at 4.89 Å", "energy_meV_per_magnetic_atom": -2.3}, {"order": "parallel spins", "energy_meV_per_magnetic_atom": 0}]}, "ground_state": {"method": "r²SCAN+U", "program": "dft", "energy_above_hull_meV_per_atom": 186}, "notes_on_the_results": {"notes": ["By their coarse meshes of k-points, the list's energies can be several meV off.", "Another structure of this formula, one built by analogy with a form of BiVO₄, in space group I4_1/amd, lies 13 meV per atom below the crystal.", "Spins are opposed in all of the Mn–Mn pairs at 4.11 Å and in none at 4.89 Å. The spins form alternating (001) layers, 3.6 Å apart.", "This is the lowest state found from ten collinear starts. The list's distances and energies, per Mn, are from rougher runs with fewer k-points, on the structure relaxed from parallel spins. With the full k-points, and relaxed only where that promised a gain, this state lies 7.2 meV per Mn below parallel spins. Relaxing this order promised next to no gain, so its structure is the one to which the parallel start relaxed. The list leaves out further states, from −1.8 up.", "The electrons with a U may settle in several states, and this is the lowest that a search found in this cell."]}}